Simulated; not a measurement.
{"fragment": "Cl", "formula": "Cl", "face": "NiSi(111)", "about": "Part of a network of reactions for the thermal atomic layer deposition of NiSi on itself. The slab was cut from the crystal at rev-vdW-DF2's lattice (a = 5.156, b = 3.364, c = 5.600 Å), and is 8.2 Å thick, with its lowest 57% of atoms held and Ni and Si outermost. In rev-vdW-DF2 it had the lowest surface energy, by only 1 to 3%, of 39 endings of 9 low-index faces that aren't polar, each in its smallest cell, at chemical potentials midway between those of the film's equilibria with its two neighbouring solids. In rev-vdW-DF2's tests of this slab with Cl, CO and an adatom, a finer k-mesh than the energies' moved an energy of adsorption by up to 0.01 eV (0.8%), a wider cell (where the site was the same) by 0.009 eV (0.7%), and more held layers by 0.03 eV (2.3%), where the percentages are of those energies' mean size.", "method": "Plane-wave PAW DFT. rev-vdW-DF2 made the structures and vibrations, from starts that learned potentials proposed, and r²SCAN+rVV10, optB88-vdW and RPBE are single points on those structures. optB88-vdW is close kin to rev-vdW-DF2, so their agreement shows little, and RPBE has no dispersion, so it binds large fragments too weakly. A star marks what is adsorbed. Each fragment is alone in its cell on a clean face, where a film that grows is crowded and rough. Energies are electronic, with no zero-point energy unless they say so. The slab is Ni42Si48, with its lowest 51 atoms held, in a cell of 1.16 nm² by 22.5 Å, with a dipole correction. Its k-mesh is 2×2 shifted for structures and 3×3 shifted for energies, which are extrapolated from a Gaussian smearing of 0.2 eV. Each energy had a search for lower electronic states. rev-vdW-DF2's also tested for a magnet, and the other methods have spin only where it found one. Free molecules and solids were relaxed in rev-vdW-DF2 too, in cells and meshes of their own, and each method has one cutoff for them and the slab. Atoms count as bonded within 1.22 times the sum of their covalent radii plus 0.1 Å, and hollows of different stacking aren't told apart. Wavenumbers are with the slab held still, so by the reduced mass the stretch of a bond to one of its atoms is too low, by up to about half where that atom is much the lighter.", "search": "The learned potential PET-MAD relaxed 32 starts, which were made by docking it at random sites. Another learned potential relaxed 48 more starts. DFT relaxed 2 of the proposed structures.", "known_errors": ["Against 9 binding energies of H, O and small molecules on Ru, Rh and Ir, derived from measurements, the mean absolute error was 0.33 eV (29% of the mean size) in rev-vdW-DF2, 0.49 (43%) in r²SCAN+rVV10, 0.33 (29%) in optB88-vdW and 0.29 (25%) in RPBE. In rev-vdW-DF2, all of them were too strong. RPBE's error is mostly that of NH₃ and two alkanes, which it binds too weakly or not at all. In rev-vdW-DF2, 7 differences between them of over 0.2 eV (0.61 on average) were 25% off, and 100% had the right sign. So rev-vdW-DF2 missed our pass mark (0.2 eV and 25%, with differences under 50% off and 85% right in sign). Trends between faces are barely tested. No measured case had a halogen, a precursor or a large ligand, or was on Mo or a compound.", "A random 75 early fragments were searched again, about three times as hard and from another seed. In rev-vdW-DF2 that found a state over 0.1 eV lower (3% of a mean formation energy) in 6 of them, by at most 0.8 eV. The larger ones among them had had about 50 to 65 starts on PET-MAD, where later ones have 112."], "adsorption_energy_eV": {"reaction": "Cl(g) → Cl*", "unpaired_electrons_in_the_gas": 1, "rev-vdW-DF2": -3.84, "r²SCAN+rVV10": -3.98, "optB88-vdW": -3.82, "RPBE": -3.45, "range": "0.53 eV, 14% of their mean size (0.16 eV without RPBE)", "signs": "agree"}, "formation_energy_eV": {"reaction": "HCl(g) → Cl* + 0.5 H2(g)", "rev-vdW-DF2": -1.56, "r²SCAN+rVV10": -1.71, "optB88-vdW": -1.62, "RPBE": -1.25, "range": "0.46 eV, 30% of their mean size (0.15 eV without RPBE)", "signs": "agree"}, "desorption": {"about": "Whole, by detailed balance with an ideal gas, assuming that every collision sticks with no barrier, on 15 sites a nm². It may react sooner. The adsorbate's atoms vibrate harmonically on a rigid slab, with imaginary modes and those under 50 cm⁻¹ raised to that, which understates the entropy of what is loosely bound.", "°C": [200, 300, 400], "rev-vdW-DF2_zero_point_change_on_adsorbing_eV": 0.03, "free_energy_of_adsorption_at_10_Pa_eV": {"rev-vdW-DF2": [-2.85, -2.65, -2.45], "r²SCAN+rVV10": [-2.99, -2.79, -2.59], "optB88-vdW": [-2.83, -2.63, -2.43], "RPBE": [-2.46, -2.26, -2.06]}, "log10_rate_constant_per_s": {"rev-vdW-DF2": [-26.2, -19.2, -14.3], "r²SCAN+rVV10": [-27.7, -20.4, -15.3], "optB88-vdW": [-26.0, -19.0, -14.1], "RPBE": [-22.1, -15.8, -11.4], "range": [5.6, 4.6, 3.9], "range_without_RPBE": [1.7, 1.4, 1.2]}}, "in_rev-vdW-DF2": {"bonded": "Cl to 1 Si", "bonds_to_the_slab_Å": {"Cl1–Si(s)": [2.1]}, "bader_charge_e": -0.73, "work_function_eV": {"clean": 4.92, "with_it": 5.08}, "largest_move_of_a_slab_atom_Å": 0.07, "wavenumbers_cm-1": "74 83 321", "poses_and_their_eV_above_it_on_the_structures_mesh": [["Cl to 1 Si", 0.0], ["Cl to 1 Si", 0.45]], "structure_Å": "Cl1 0.00 0.00 2.05; Si(s) 0.50 -0.05 0.01"}, "run_times": ["a search for a fragment's poses with the learned potential PET-MAD (91 atoms): 114 s on 16 vCPUs (AMD EPYC).", "relaxations with a learned potential, and not DFT (91 atoms): 5 s on one shared H100.", "rev-vdW-DF2 relaxation of a slab, 3 runs (90 to 91 atoms): 40 to 68 s each on 16 vCPUs (AMD EPYC).", "rev-vdW-DF2 single point on a slab, with a search for lower electronic states, 3 runs (90 to 91 atoms): 17 to 254 s each on 16 vCPUs (AMD EPYC).", "r²SCAN+rVV10 single point on a slab, with a search for lower electronic states, 2 runs (90 to 91 atoms): 106 to 127 s each on 16 vCPUs (AMD EPYC).", "optB88-vdW single point on a slab, with a search for lower electronic states, 2 runs (90 to 91 atoms): 37 to 66 s each on 16 vCPUs (AMD EPYC).", "RPBE single point on a slab, with a search for lower electronic states, 2 runs (90 to 91 atoms): 27 to 68 s each on 16 vCPUs (AMD EPYC).", "rev-vdW-DF2 force constants of an adsorbate by finite differences in the DFT code (91 atoms): 112 s on 16 vCPUs (AMD EPYC)."]}